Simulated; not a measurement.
{"formula": "NaCrSi2O6", "space_group": "C2/c", "property": "the elastic constants, and the bulk, shear and Young's moduli", "method": {"name": "small strains, starting from the crystal as relaxed in AM05", "program": "VASP 6.6.1", "run_in": "AM05", "as_run": ["VASP strained the relaxed crystal, in AM05."], "in_general": "The cell is strained slightly along each independent direction, its atoms are relaxed, and the elastic constants are read from the stresses, in the ground state's own method and magnetic order. The moduli are Hill's means for a dense polycrystal at 0 K. They say how a perfect crystal gives at first, and nothing of when it yields or breaks. Our DFT code, VASP or ABINIT gives the forces and stresses, and our own scripts fit the constants to them. Outside our DFT code they also relax the atoms, and they correct VASP's stress for its cutoff."}, "notes": ["VASP strained the relaxed crystal, in AM05."], "structure": {"cell": {"a": 9.631, "b": 8.73, "c": 5.295, "beta": 107.7}, "sites": [["Na", "4e", 0, 0.2011, 0.25], ["Cr", "4e", 0, 0.5922, 0.25], ["Si", "8f", 0.2084, 0.092, 0.7704], ["O", "8f", 0.1124, 0.4208, 0.1349], ["O", "8f", 0.1394, 0.26, 0.7002], ["O", "8f", 0.1471, 0.0084, 0.9934]], "relaxed_in": "AM05", "starting_structure": "a measured one from the Crystallography Open Database"}, "values": {"bulk_modulus_in_GPa": 123, "shear_modulus_in_GPa": 73, "Young's_modulus_in_GPa": 182}, "notes_on_the_results": {"notes": ["Elastic constants in GPa (atoms relaxed under strains of about 1%, x along a and y in the plane of a and b): C₁₁ = 209, C₁₂ = 87.6, C₁₃ = 56.3, C₂₂ = 211, C₂₃ = 66.2, C₃₃ = 275, C₄₄ = 67.2, C₅₅ = 53.3, C₆₆ = 94.1, C₁₅ = 13.5, C₂₅ = 5.8, C₃₅ = 8.9, C₄₆ = −1.6.", "A polycrystal, by Hill's mean: bulk modulus 123 GPa, shear modulus 72.7 GPa, Young's modulus 182 GPa, Poisson's ratio 0.25."]}, "run_times": {"this_calculation": ["The learned potential PET-OMat, finite-difference Hessian to precondition DFT's relaxation, 9 runs (20 atoms): 11 to 13 s each on 4 vCPUs (AMD EPYC), summing to 1.8 min.", "VASP, AM05 relaxation in a fixed cell for the elastic constants, 9 runs (20 atoms, 90 k-points, spin-polarised): from 3.5 min (2 steps) to 8.8 min (4 steps) on 32 vCPUs, summing to 55 min.", "Together these used 30 vCPU-hours."]}}